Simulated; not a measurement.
{"formula": "V3Fe5B2", "space_group": "P4/mbm", "property": "a calculation that gave no result", "of": {"calculation": "magnetocrystalline anisotropy", "settings": {"functional": "r2SCAN", "self-consistent": false}}, "method": {"name": "magnetocrystalline anisotropy, for the crystal as relaxed in r²SCAN", "program": "dft"}, "notes": ["The remaining notes are on the crystal's structure and ground state.", "r²SCAN puts the magnetic metals Cr, Fe and Co too low in energy beside many of their compounds, so one that has been made can seem unstable, most of all where that element is among its competing phases.", "r²SCAN can give a metal moments that are too large, or that the real one lacks, and can choose the wrong order."], "caution": "The crystal's structure or ground state is in some doubt; see the notes after the results.", "structure": {"cell": {"a": 8.363, "c": 2.895}, "sites": [["V", "2a", 0, 0, 0], ["V", "4g", 0.1742, 0.6742, 0], ["Fe", "2c", 0, 0.5, 0.5], ["Fe", "8j", 0.0721, 0.2136, 0.5], ["B", "4g", 0.3778, 0.8778, 0]], "relaxed_in": "r²SCAN", "starting_structure": "a guess, made by putting other elements into a known structure and scaling its cell"}, "ground_state": {"method": "r²SCAN", "program": "dft", "energy_above_hull_meV_per_atom": 249, "magnetic_order": "ferrimagnetic", "kind_of_order_is_decided_in_this_method": false}, "notes_on_the_results": {"notes": ["The anisotropy is not settled, since the spins' response to spin–orbit coupling comes out unstable. An unstable response may be the method's fault, or the calculated collinear order may be no minimum.", "The remaining notes are on the crystal's structure and ground state.", "The magnetic order is undecided, since the lowest states are too close to rank with confidence."]}, "run_times": {"this_calculation": ["r²SCAN single point with force-theorem magnetic anisotropy, stopped by an error, 3 runs (20 atoms, 325 k-points, spin-polarised): 86 s to 4.3 min each on 16 vCPUs (Intel Xeon), summing to 7.2 min."]}}